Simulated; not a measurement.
{"formula": "Pb2O3", "space_group": "R-3c", "property": "electric field gradients and quadrupole couplings", "method": {"name": "r²SCAN", "program": "dft", "known_error": "In our tests on 74 crystals, 83 quadrupole couplings of various elements lay typically 10% from the measured ones, and within 25% four times in five, though small ones can be far off."}, "notes": ["The gradients are for atoms at rest. Vzz is the tensor's principal value of largest size. A coupling is the size of eQVzz/h, for the isotope's tabulated quadrupole moment Q (Stone, IAEA, INDC(NDS)-0833, 2021). A site's number counts its element's sites in the structure's order.", "Spin–orbit coupling is left out, which can move the gradients at and beside Pb. In our tests it moved some heavy elements' by next to nothing, and Bi's in Bi₂Se₃ by over half.", "We haven't compared a gradient at Pb1 and Pb2 with measurement, so the known error doesn't cover it."], "caution": "The crystal's structure or ground state is in some doubt; see the notes after the results.", "values": {"sites": {"Pb1": {"Vzz_1e21_V_per_m2": 25.7, "asymmetry": 0.0}, "Pb2": {"Vzz_1e21_V_per_m2": 4.02, "asymmetry": 0.0}, "O": {"Vzz_1e21_V_per_m2": 10.3, "asymmetry": 0.31, "Vzz_axis": "at 14° to its shortest bond (to Pb)", "isotope": "17O", "quadrupole_coupling_size_MHz": 6.36, "highest_NQR_line_MHz": 1.87}}}, "structure": {"cell": {"a": 6.012, "c": 14.412}, "sites": [["Pb", "6a", 0, 0, 0.25], ["Pb", "6b", 0, 0, 0], ["O", "18e", 0.4133, 0, 0.25]], "relaxed_in": "r²SCAN", "starting_structure": "a calculated one from the Open Quantum Materials Database"}, "ground_state": {"method": "r²SCAN", "program": "dft", "energy_above_hull_meV_per_atom": 77, "magnetic_order": "none"}, "notes_on_the_results": {"notes": ["By Löwdin's projections, O's p orbital along the axis of Vzz holds 1.48 electrons, and the two across it 1.75 each on average. These counts move charge from anions to cations, so they compare only between sites with like neighbours, and to about 0.03 electron. In our tests such counts followed large changes of a gradient, but not always those of about 10%.", "The remaining notes are on the crystal's structure and ground state.", "Another structure of this formula, one from the Materials Project in space group P2_1/c, lies 69 meV per atom below the crystal.", "At its size, the gap in r²SCAN is typically 20 to 40% too narrow, by our tests, and can be under half the real one."]}, "run_times": {"this_property": ["r²SCAN single point with electric field gradients (10 atoms, 7×7×7 k-mesh): 8 s on 4 vCPUs (AMD EPYC).", "r²SCAN single point (10 atoms, 7×7×7 k-mesh): 11 s on 4 vCPUs (AMD EPYC).", "Together these used 76 vCPU-seconds."]}}